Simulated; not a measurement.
{"material": "Al₀.₃₁₂₅Ga₀.₆₈₇₅N/Al₀.₇₅Ga₀.₂₅N on AlN(0001)", "family": "junctions of wurtzite nitrides and oxides", "design": {"substrate": "AlN", "face": "0001", "first": "Al0.3125Ga0.6875N", "second": "Al0.75Ga0.25N"}, "junction": "Al₀.₃₁₂₅Ga₀.₆₈₇₅N/Al₀.₇₅Ga₀.₂₅N on AlN(0001)", "substrate": "AlN", "face": "0001", "method": "VASP. Each layer is strained to the substrate's lattice and relaxed in r²SCAN+rVV10. Its band edges are HSE06's, plus the shift that spin–orbit coupling gives the valence edge in r²SCAN. A superlattice of the two, relaxed in r²SCAN, lines them up. An alloy's conduction edge is the centre of its lowest unfolded valley.", "check_against_measurements": {"summary": "Against ten measured wurtzite junctions, all with GaN or ZnO as one side, changes in the barrier for holes were worse than predicting none. That comes from ScAlN on GaN, which missed a second-hand value (Jin et al., 2020, as quoted by Lonergan et al., 2026) by 0.79 eV. Our DFT code gives the same barrier within 0.01, and the cause is unchecked. Scandium was left out of these rules after that was seen. The other nine missed by 0.07 on average, where their measured barriers average only 0.11 and none is over 0.25, so they miss the bar too. Of four barriers for electrons, two came out at about half the measured value, and one at over twice it. Larger barriers are unchecked, and the gaps weren't scored.", "properties": {"barrier for electrons": {"bar": "missed, with only four measured junctions against the six needed, which were 0.18 eV off on barriers that average 0.33", "least_change_taken_as_resolved": "0.35 eV"}, "barrier for holes": {"bar": "missed, with an error in a change of 0.25 eV, or 0.09 without one junction with scandium, where predicting no change has 0.17 and the bar is half of that", "least_change_taken_as_resolved": "0.35 eV"}}, "failed": {"barrier for holes, counting one junction with scandium, which was then left out of the family": "an error in a change of 0.25 eV, against a bar of 0.09 and 0.17 for predicting no change"}}, "limits": "The atoms are at rest and the interfaces abrupt. Each layer is taken as coherent and uniform, whether or not it could be grown so. This method's gaps are mostly too small, by up to about 0.3 eV in cubic III–V compounds, 0.5 in cubic II–VI ones and 0.9 in ZnO, so it can close a narrow gap that is really open. On this polar face the layers' polarisation gives them fields. The barriers are the steps at the interfaces, without those. An alloy's small cell can split its top valence bands without any strain, which lifts its valence edge. The small cell also mixes the valleys, so the conduction edge can lie 0.3 eV above the cell's lowest level, and is then uncertain by about 0.1. The line-up is the mean over two cuts of the alloy's cell, of which the first is shown.", "definition": "A barrier is the step in energy that a carrier meets in passing from the first layer into the second, as the mean of the superlattice's two interfaces. For electrons it is the second layer's conduction edge less the first's, and for holes the first layer's valence edge less the second's.", "barriers_eV": {"HSE06": {"electrons": 0.588, "holes": 0.49}, "HSE06 with spin–orbit coupling": {"electrons": 0.588, "holes": 0.488}}, "alignment_as_calculated": "of type I, with both carriers in the first layer", "fields_along_0001_in_the_superlattices_layers_MV_per_cm": [-2.5, 2.3], "first_layer": {"material": "Al0.3125Ga0.6875N", "cell": "one special quasirandom structure of 32 atoms", "unstrained_a_by_Vegards_law_A": 3.157, "mean_strain_in_plane_percent": -1.74, "strain_along_growth_axis_percent": 1.0, "mean_tensile_stress_in_plane_GPa": -8.4, "mean_bond_lengths_A": {"Al–N": 1.879, "Ga–N": 1.928}, "band_gap_eV": {"HSE06": 3.967, "HSE06 with spin–orbit coupling": 3.965}, "HSE06_valleys_above_conduction_edge_eV": {"Γ": [0.0], "U": [1.58, 1.57, 1.57], "K": [2.06], "M": [2.69, 2.66, 2.67]}, "r2SCAN_splitting_of_top_two_valence_bands_by_strain_and_the_cells_low_symmetry_eV": 0.011, "structure_before_relaxing": {"cell_A": [[6.204, 0.0, 0.0], [-3.102, 5.373, 0.0], [0.0, 0.0, 10.338]], "symbols": ["Al", "N", "Ga", "N", "Al", "N", "Ga", "N", "Al", "N", "Ga", "N", "Ga", "N", "Ga", "N", "Ga", "N", "Al", "N", "Ga", "N", "Ga", "N", "Al", "N", "Ga", "N", "Ga", "N", "Ga", "N"], "positions_A": [[-0.0, 1.791, 1.292], [-0.0, 1.791, 3.231], [1.551, 0.895, 3.877], [1.551, 0.895, 0.646], [-0.0, 1.791, 6.462], [-0.0, 1.791, 8.4], [1.551, 0.895, 9.046], [1.551, 0.895, 5.815], [-1.551, 4.477, 1.292], [-1.551, 4.477, 3.231], [-0.0, 3.582, 3.877], [-0.0, 3.582, 0.646], [-1.551, 4.477, 6.462], [-1.551, 4.477, 8.4], [-0.0, 3.582, 9.046], [-0.0, 3.582, 5.815], [3.102, 1.791, 1.292], [3.102, 1.791, 3.231], [4.653, 0.895, 3.877], [4.653, 0.895, 0.646], [3.102, 1.791, 6.462], [3.102, 1.791, 8.4], [4.653, 0.895, 9.046], [4.653, 0.895, 5.815], [1.551, 4.477, 1.292], [1.551, 4.477, 3.231], [3.102, 3.582, 3.877], [3.102, 3.582, 0.646], [1.551, 4.477, 6.462], [1.551, 4.477, 8.4], [3.102, 3.582, 9.046], [3.102, 3.582, 5.815]]}, "structure_after_relaxing": {"cell_A": [[6.204, 0.0, 0.0], [-3.102, 5.373, 0.0], [0.0, 0.0, 10.333]], "symbols": ["Al", "N", "Ga", "N", "Al", "N", "Ga", "N", "Al", "N", "Ga", "N", "Ga", "N", "Ga", "N", "Ga", "N", "Al", "N", "Ga", "N", "Ga", "N", "Al", "N", "Ga", "N", "Ga", "N", "Ga", "N"], "positions_A": [[-0.003, 1.79, 1.302], [-0.035, 1.771, 3.186], [1.541, 0.894, 3.872], [1.514, 0.88, 0.677], [-0.006, 1.789, 6.444], [-0.003, 1.794, 8.334], [1.541, 0.901, 9.057], [1.517, 0.913, 5.819], [-1.549, 4.478, 1.289], [-1.549, 4.48, 3.169], [0.0, 3.579, 3.861], [0.002, 3.578, 0.702], [-1.547, 4.477, 6.465], [-1.548, 4.475, 8.405], [0.002, 3.572, 9.072], [0.001, 3.543, 5.808], [3.104, 1.786, 1.308], [3.135, 1.769, 3.251], [4.662, 0.893, 3.864], [4.69, 0.877, 0.672], [3.11, 1.786, 6.451], [3.104, 1.79, 8.4], [4.663, 0.898, 9.06], [4.691, 0.913, 5.759], [1.548, 4.481, 1.301], [1.548, 4.519, 3.191], [3.101, 3.59, 3.861], [3.099, 3.619, 0.689], [1.549, 4.484, 6.453], [1.548, 4.478, 8.395], [3.1, 3.584, 9.073], [3.103, 3.585, 5.797]]}}, "second_layer": {"material": "Al0.75Ga0.25N", "cell": "one special quasirandom structure of 32 atoms", "unstrained_a_by_Vegards_law_A": 3.122, "mean_strain_in_plane_percent": -0.64, "strain_along_growth_axis_percent": 0.47, "mean_tensile_stress_in_plane_GPa": -2.9, "mean_bond_lengths_A": {"Al–N": 1.885, "Ga–N": 1.936}, "band_gap_eV": {"HSE06": 5.045, "HSE06 with spin–orbit coupling": 5.042}, "HSE06_valleys_above_conduction_edge_eV": {"Γ": [0.0], "U": [1.04, 1.05, 1.03], "K": [1.27], "M": [1.9, 1.92, 1.9]}, "r2SCAN_splitting_of_top_two_valence_bands_by_strain_and_the_cells_low_symmetry_eV": 0.013, "structure_before_relaxing": {"cell_A": [[6.204, 0.0, 0.0], [-3.102, 5.373, 0.0], [0.0, 0.0, 10.085]], "symbols": ["Al", "N", "Al", "N", "Al", "N", "Ga", "N", "Al", "N", "Ga", "N", "Al", "N", "Al", "N", "Al", "N", "Al", "N", "Al", "N", "Ga", "N", "Al", "N", "Al", "N", "Ga", "N", "Al", "N"], "positions_A": [[-0.0, 1.791, 1.261], [-0.0, 1.791, 3.152], [1.551, 0.895, 3.782], [1.551, 0.895, 0.63], [-0.0, 1.791, 6.303], [-0.0, 1.791, 8.194], [1.551, 0.895, 8.824], [1.551, 0.895, 5.673], [-1.551, 4.477, 1.261], [-1.551, 4.477, 3.152], [-0.0, 3.582, 3.782], [-0.0, 3.582, 0.63], [-1.551, 4.477, 6.303], [-1.551, 4.477, 8.194], [-0.0, 3.582, 8.824], [-0.0, 3.582, 5.673], [3.102, 1.791, 1.261], [3.102, 1.791, 3.152], [4.653, 0.895, 3.782], [4.653, 0.895, 0.63], [3.102, 1.791, 6.303], [3.102, 1.791, 8.194], [4.653, 0.895, 8.824], [4.653, 0.895, 5.673], [1.551, 4.477, 1.261], [1.551, 4.477, 3.152], [3.102, 3.582, 3.782], [3.102, 3.582, 0.63], [1.551, 4.477, 6.303], [1.551, 4.477, 8.194], [3.102, 3.582, 8.824], [3.102, 3.582, 5.673]]}, "structure_after_relaxing": {"cell_A": [[6.204, 0.0, 0.0], [-3.102, 5.373, 0.0], [0.0, 0.0, 10.094]], "symbols": ["Al", "N", "Al", "N", "Al", "N", "Ga", "N", "Al", "N", "Ga", "N", "Al", "N", "Al", "N", "Al", "N", "Al", "N", "Al", "N", "Ga", "N", "Al", "N", "Al", "N", "Ga", "N", "Al", "N"], "positions_A": [[0.001, 1.794, 1.264], [0.003, 1.752, 3.15], [1.551, 0.893, 3.774], [1.554, 0.898, 0.689], [0.001, 1.785, 6.287], [-0.001, 1.828, 8.176], [1.553, 0.898, 8.829], [1.551, 0.891, 5.681], [-1.554, 4.474, 1.252], [-1.586, 4.497, 3.14], [-0.002, 3.583, 3.773], [-0.003, 3.579, 0.644], [-1.557, 4.478, 6.299], [-1.554, 4.439, 8.198], [-0.007, 3.58, 8.833], [-0.033, 3.565, 5.714], [3.1, 1.797, 1.276], [3.099, 1.792, 3.172], [4.653, 0.896, 3.762], [4.65, 0.9, 0.701], [3.102, 1.793, 6.272], [3.102, 1.832, 8.163], [4.65, 0.906, 8.843], [4.654, 0.93, 5.659], [1.553, 4.471, 1.249], [1.585, 4.493, 3.144], [3.104, 3.582, 3.765], [3.105, 3.576, 0.64], [1.559, 4.478, 6.307], [1.553, 4.441, 8.259], [3.108, 3.578, 8.835], [3.137, 3.566, 5.654]]}}, "superlattice_before_relaxing": {"cell_A": [[6.204, 0.0, 0.0], [-3.102, 5.373, 0.0], [0.0, 0.0, 30.639]], "symbols": ["Al", "N", "Ga", "N", "Al", "N", "Ga", "N", "Al", "N", "Ga", "N", "Ga", "N", "Ga", "N", "Ga", "N", "Al", "N", "Ga", "N", "Ga", "N", "Al", "N", "Ga", "N", "Ga", "N", "Ga", "N", "Al", "N", "Ga", "N", "Al", "N", "Ga", "N", "Ga", "N", "Al", "N", "Al", "N", "Ga", "N", "Al", "N", "Al", "N", "Al", "N", "Ga", "N", "Al", "N", "Ga", "N", "Al", "N", "Al", "N", "Al", "N", "Al", "N", "Al", "N", "Ga", "N", "Al", "N", "Al", "N", "Ga", "N", "Al", "N", "Al", "N", "Al", "N", "Al", "N", "Ga", "N", "Al", "N", "Al", "N", "Al", "N", "Al", "N"], "positions_A": [[-0.003, 1.79, 1.302], [-0.035, 1.771, 3.186], [1.541, 0.894, 3.872], [1.514, 0.88, 0.677], [-0.006, 1.789, 6.444], [-0.003, 1.794, 8.334], [1.541, 0.901, 9.057], [1.517, 0.913, 5.819], [-1.549, 4.478, 1.289], [-1.549, 4.48, 3.169], [0.0, 3.579, 3.861], [0.002, 3.578, 0.702], [-1.547, 4.477, 6.465], [-1.548, 4.475, 8.405], [0.002, 3.572, 9.072], [0.001, 3.543, 5.808], [3.104, 1.786, 1.308], [3.135, 1.769, 3.251], [4.662, 0.893, 3.864], [4.69, 0.877, 0.672], [3.11, 1.786, 6.451], [3.104, 1.79, 8.4], [4.663, 0.898, 9.06], [4.691, 0.913, 5.759], [1.548, 4.481, 1.301], [1.548, 4.519, 3.191], [3.101, 3.59, 3.861], [3.099, 3.619, 0.689], [1.549, 4.484, 6.453], [1.548, 4.478, 8.395], [3.1, 3.584, 9.073], [3.103, 3.585, 5.797], [-0.003, 1.79, 11.635], [-0.035, 1.771, 13.519], [1.541, 0.894, 14.205], [1.514, 0.88, 11.01], [-1.549, 4.478, 11.622], [-1.549, 4.48, 13.502], [0.0, 3.579, 14.193], [0.002, 3.578, 11.034], [3.104, 1.786, 11.641], [3.135, 1.769, 13.584], [4.662, 0.893, 14.196], [4.69, 0.877, 11.005], [1.548, 4.481, 11.633], [1.548, 4.519, 13.524], [3.101, 3.59, 14.193], [3.099, 3.619, 11.022], [0.001, 1.794, 16.763], [0.003, 1.752, 18.649], [1.551, 0.893, 19.273], [1.554, 0.898, 16.188], [0.001, 1.785, 21.785], [-0.001, 1.828, 23.674], [1.553, 0.898, 24.328], [1.551, 0.891, 21.18], [-1.554, 4.474, 16.75], [-1.586, 4.497, 18.639], [-0.002, 3.583, 19.272], [-0.003, 3.579, 16.143], [-1.557, 4.478, 21.797], [-1.554, 4.439, 23.697], [-0.007, 3.58, 24.331], [-0.033, 3.565, 21.213], [3.1, 1.797, 16.774], [3.099, 1.792, 18.671], [4.653, 0.896, 19.261], [4.65, 0.9, 16.199], [3.102, 1.793, 21.771], [3.102, 1.832, 23.662], [4.65, 0.906, 24.342], [4.654, 0.93, 21.158], [1.553, 4.471, 16.747], [1.585, 4.493, 18.643], [3.104, 3.582, 19.264], [3.105, 3.576, 16.139], [1.559, 4.478, 21.806], [1.553, 4.441, 23.758], [3.108, 3.578, 24.334], [3.137, 3.566, 21.153], [0.001, 1.794, 26.857], [0.003, 1.752, 28.743], [1.551, 0.893, 29.366], [1.554, 0.898, 26.282], [-1.554, 4.474, 26.844], [-1.586, 4.497, 28.732], [-0.002, 3.583, 29.365], [-0.003, 3.579, 26.237], [3.1, 1.797, 26.868], [3.099, 1.792, 28.765], [4.653, 0.896, 29.355], [4.65, 0.9, 26.293], [1.553, 4.471, 26.841], [1.585, 4.493, 28.736], [3.104, 3.582, 29.358], [3.105, 3.576, 26.232]]}, "superlattice_after_relaxing": {"cell_A": [[6.204, 0.0, 0.0], [-3.102, 5.373, 0.0], [0.0, 0.0, 30.639]], "symbols": ["Al", "N", "Ga", "N", "Al", "N", "Ga", "N", "Al", "N", "Ga", "N", "Ga", "N", "Ga", "N", "Ga", "N", "Al", "N", "Ga", "N", "Ga", "N", "Al", "N", "Ga", "N", "Ga", "N", "Ga", "N", "Al", "N", "Ga", "N", "Al", "N", "Ga", "N", "Ga", "N", "Al", "N", "Al", "N", "Ga", "N", "Al", "N", "Al", "N", "Al", "N", "Ga", "N", "Al", "N", "Ga", "N", "Al", "N", "Al", "N", "Al", "N", "Al", "N", "Al", "N", "Ga", "N", "Al", "N", "Al", "N", "Ga", "N", "Al", "N", "Al", "N", "Al", "N", "Al", "N", "Ga", "N", "Al", "N", "Al", "N", "Al", "N", "Al", "N"], "positions_A": [[-0.003, 1.781, 1.274], [-0.034, 1.766, 3.167], [1.542, 0.895, 3.855], [1.517, 0.876, 0.634], [-0.005, 1.79, 6.431], [-0.003, 1.794, 8.33], [1.54, 0.902, 9.054], [1.517, 0.914, 5.811], [-1.556, 4.481, 1.271], [-1.552, 4.481, 3.156], [0.001, 3.578, 3.832], [0.002, 3.581, 0.718], [-1.545, 4.476, 6.453], [-1.548, 4.476, 8.403], [0.003, 3.572, 9.067], [0.001, 3.543, 5.793], [3.105, 1.786, 1.276], [3.136, 1.768, 3.23], [4.663, 0.893, 3.844], [4.688, 0.873, 0.625], [3.111, 1.786, 6.439], [3.104, 1.79, 8.399], [4.663, 0.899, 9.057], [4.691, 0.914, 5.748], [1.556, 4.484, 1.28], [1.552, 4.52, 3.176], [3.101, 3.588, 3.842], [3.1, 3.62, 0.641], [1.548, 4.485, 6.438], [1.548, 4.479, 8.391], [3.099, 3.584, 9.066], [3.104, 3.584, 5.787], [-0.003, 1.791, 11.643], [-0.036, 1.772, 13.54], [1.545, 0.893, 14.212], [1.513, 0.881, 11.018], [-1.55, 4.478, 11.623], [-1.551, 4.478, 13.511], [-0.0, 3.583, 14.208], [0.003, 3.578, 11.042], [3.104, 1.789, 11.643], [3.136, 1.771, 13.593], [4.658, 0.892, 14.208], [4.691, 0.877, 11.013], [1.549, 4.481, 11.637], [1.549, 4.519, 13.536], [3.101, 3.589, 14.212], [3.098, 3.621, 11.025], [-0.005, 1.784, 16.748], [-0.001, 1.748, 18.638], [1.551, 0.895, 19.272], [1.55, 0.894, 16.167], [0.001, 1.785, 21.796], [-0.0, 1.828, 23.684], [1.553, 0.897, 24.346], [1.55, 0.893, 21.18], [-1.554, 4.48, 16.759], [-1.585, 4.499, 18.641], [-0.002, 3.581, 19.271], [-0.001, 3.582, 16.172], [-1.558, 4.478, 21.803], [-1.555, 4.439, 23.704], [-0.008, 3.58, 24.345], [-0.034, 3.564, 21.214], [3.107, 1.786, 16.751], [3.102, 1.788, 18.655], [4.652, 0.898, 19.269], [4.654, 0.894, 16.114], [3.101, 1.793, 21.78], [3.101, 1.832, 23.671], [4.649, 0.906, 24.356], [4.654, 0.932, 21.163], [1.553, 4.486, 16.751], [1.584, 4.5, 18.643], [3.104, 3.58, 19.261], [3.102, 3.583, 16.169], [1.558, 4.477, 21.814], [1.552, 4.44, 23.766], [3.108, 3.578, 24.348], [3.136, 3.564, 21.152], [0.0, 1.796, 26.876], [0.001, 1.757, 28.759], [1.549, 0.893, 29.381], [1.554, 0.897, 26.301], [-1.553, 4.472, 26.867], [-1.584, 4.492, 28.756], [0.002, 3.582, 29.405], [-0.004, 3.58, 26.248], [3.101, 1.798, 26.891], [3.101, 1.794, 28.788], [4.656, 0.892, 29.375], [4.649, 0.9, 26.306], [1.552, 4.47, 26.859], [1.584, 4.491, 28.748], [3.1, 3.584, 29.387], [3.105, 3.576, 26.246]]}, "run_times": ["r²SCAN+rVV10 relaxation of a strained layer in VASP, 2 runs (32 atoms): 805 to 926 s each on 16 vCPUs (AMD EPYC).", "r²SCAN and HSE06 levels of a strained layer in VASP, 2 runs (32 atoms): 957 to 1,701 s each on 16 vCPUs (Intel Xeon).", "r²SCAN levels of a strained layer, without and with spin–orbit coupling, in VASP, 2 runs (32 atoms): 460 to 857 s each on 16 vCPUs (Intel Xeon).", "r²SCAN relaxation of the superlattice in VASP, 2 runs (96 atoms): 841 to 1,063 s each on 60 vCPUs (AMD EPYC, Intel Xeon)."]}